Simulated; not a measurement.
{"formula": "KCeSe2", "space_group": "R-3m", "property": "effective masses", "method": {"name": "r²SCAN+rVV10 without spin–orbit coupling or phonons, as the bare bands' conductivity masses, averaged over each edge's carriers at 300 K", "program": "The DFT code and BoltzTraP2 26.3.1"}, "notes": ["A carrier's mass is the harmonic mean over directions.", "The distance to the next band is the least at one k-point, among the states within 0.1 eV of the edge.", "A density-of-states mass is that of one band with both spins which would hold as many carriers.", "The moments are held in their order, which a real crystal may have lost at 300 K. Another order, even of nearly the same energy, can halve or double a heavy mass.", "Values are capped at 50 mₑ. A heavier mass is only rough, and the interpolation's noise can make it far too light.", "Coordinates of k are in the reciprocal axes of the conventional cell.", "The remaining notes are on the crystal's structure and ground state.", "r²SCAN leaves the 4f electron of trivalent Ce at the Fermi level, which can make an insulator a metal. A partly filled 4f shell has several states in r²SCAN, and a calculation can end in one that is up to 0.1 eV per atom above the lowest.", "r²SCAN+rVV10 can choose the wrong magnetic order, or give one to a crystal that really has none."], "caution": "Some of these results are doubtful; see the notes after them.", "values": {"electron_mass_mₑ": 15, "electron_masses_by_direction_mₑ": {"in the ab plane": 12, "along c": 40}, "electron_density_of_states_mass_mₑ": 21, "effective_density_of_conduction_states_at_300_K_per_cm3": 2.5e+21, "conduction_bottom_at": "near k = (0.23, 0.39, 1)", "distance_to_the_next_conduction_band_of_its_spin_eV": 0.0, "distance_to_the_conduction_bottom_of_the_other_spin_eV": 0.2, "hole_mass_mₑ": 46, "hole_masses_by_direction_mₑ": {"in the ab plane": 31, "along c": "over 50"}, "hole_density_of_states_mass_mₑ": 23, "effective_density_of_valence_states_at_300_K_per_cm3": 2.7e+21, "valence_top_at": "near k = (0.33, 0.33, 0.01)", "distance_to_the_next_valence_band_of_its_spin_eV": 1.61, "distance_to_the_valence_top_of_the_other_spin_eV": 1.56}, "structure": {"cell": {"a": 4.367, "c": 22.611}, "sites": [["K", "3a", 0, 0, 0], ["Ce", "3b", 0, 0, 0.5], ["Se", "6c", 0, 0, 0.2379]], "relaxed_in": "r²SCAN+rVV10", "starting_structure": "a calculated one from the Alexandria database"}, "ground_state": {"method": "r²SCAN+rVV10", "program": "dft", "energy_above_hull_meV_per_atom": 0, "magnetic_order": "ferromagnetic", "kind_of_order_is_decided_in_this_method": false}, "notes_on_the_results": {"notes": ["The valence band comes within 0.02 eV of its top at a point near k = (0.23, 0.39, 1) too.", "Holes, whose edge lies at a point near k = (0.33, 0.33, 0.01): 31.0 mₑ in the ab plane and 1500 along c, with a harmonic mean of 46.1. Their band comes within 0.02 eV of that edge at a point near k = (0.23, 0.39, 1), where the gap counts as direct. Their density-of-states mass, that of one band with both spins which would hold as many carriers as all their valleys do, is 22.8 mₑ. At the edge's own wavevector, the next band of its spin lies 2.21 eV lower. Among the states within 0.1 eV of the edge, that vertical distance falls to about 1.61 eV. The other spin's edge lies about 1.56 eV lower.", "HSE06 puts the conduction bottom at zone-boundary point k = (0, 0.5, 1), so the electrons' masses may differ from these.", "HSE06 puts the valence top at Γ, so the holes' masses may differ from these.", "The gap of these bands, 0.94 eV, is well under HSE06's, 2.94, so their edges may be other states than the real ones, or have other shapes.", "The conduction band may be cerium's 4f, which r²SCAN misplaces.", "The remaining notes are on the crystal's structure and ground state.", "The magnetic order is undecided, since the lowest states are too close to rank with confidence.", "Beside the open 4f shell of trivalent Ce, the gap in r²SCAN+rVV10 usually opens at the 4f levels, and one of this size was typically a third of HSE06's in our tests."], "on_the_method": {"known_error": "We have no test on magnets or on bands as narrow as its electrons' and holes', whose masses depend strongly on the functional, and whose real carriers often hop as small polarons."}}, "run_times": {"this_property": ["r²SCAN+rVV10 single point with band energies, 2 runs (4 atoms, 392 k-points, spin-polarised): 19 s (bands at 2 k-points) and 25 s (bands at 58 k-points) on 4 vCPUs (AMD EPYC).", "r²SCAN+rVV10 single point with band energies, 4 runs (4 atoms, 392 k-points, spin-polarised): from 17 s (bands at 320 k-points) to 35 s (bands at 281 k-points) on 16 vCPUs, summing to 90 s.", "BoltzTraP2, band interpolation and Boltzmann transport (4 atoms, 6 bands, 449 irreducible k-points): 7 s on 4 vCPUs (Intel Xeon).", "Together these used 27 vCPU-minutes."]}}